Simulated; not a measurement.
{"formula": "Zr2MoO6", "space_group": "P-1", "property": "quasiparticle band gap", "method": {"name": "G₀W₀ from r²SCAN, without phonons or spin–orbit coupling, but for the values that name the coupling", "program": "VASP 6.6.1", "known_error": "We have no test on such magnets, and in our tests on 16 magnetic insulators of 3d metals, G₀W₀ from r²SCAN missed the measured gap, mostly an optical one, by 0.35 eV on average and by 1.1 at worst, and was usually too narrow."}, "notes": ["The d orbitals of Mo are filled as in the ground state, but neither r²SCAN nor G₀W₀ has a U.", "The least direct gap is taken within one spin.", "VASP gives the quasiparticle levels, in the ground state's magnetic order, and our own scripts extrapolate them in k-points and basis and interpolate them between k-points.", "Coordinates of k are in the reciprocal axes of the conventional cell.", "The remaining notes are on the crystal's structure and ground state.", "The gap in r²SCAN+U may be too narrow, but a U on Mo or W can also open a gap in a crystal that is really a metal.", "r²SCAN+U can choose the wrong magnetic order, or give one to a crystal that really has none."], "caution": "Some of these results are doubtful; see the notes after them.", "values": {"band_gap_eV": 1.17, "gap_type": "indirect, but nearly direct", "valence_top_at": "near k = (0.23, 0.3, −0.07)", "conduction_bottom_at": "near k = (0.22, 0.18, −0.2)", "least_direct_gap_eV": 1.2, "least_direct_gap_at": "near k = (0.22, 0.18, −0.13)", "numerical_error_eV": 0.07, "band_gap_with_spin_orbit_eV": 1.17, "band_gap_in_r²SCAN_eV": 0.54, "distance_between_the_two_spins'_valence_tops_eV": 2.47, "distance_between_the_two_spins'_conduction_bottoms_eV": 0.28, "quasiparticle_weight_at_valence_top": 0.7, "quasiparticle_weight_at_conduction_bottom": 0.7}, "structure": {"cell": {"a": 3.333, "b": 4.072, "c": 7.944, "alpha": 75.59, "beta": 78.69, "gamma": 89.79}, "sites": [["Zr", "2i", 0.3229, 0.3294, 0.3435], ["Mo", "1a", 0, 0, 0], ["O", "2i", 0.1163, 0.7931, 0.791], ["O", "2i", 0.2657, 0.7552, 0.4648], ["O", "2i", 0.4239, 0.7324, 0.1171]], "relaxed_in": "r²SCAN+U (U = 2.7 eV on Mo)", "starting_structure": "a calculated one from the Alexandria database"}, "ground_state": {"method": "r²SCAN+U", "program": "our DFT code", "energy_above_hull_meV_per_atom": 74, "band_gap_eV": 1.49, "magnetic_order": "ferromagnetic", "kind_of_order_is_decided_in_this_method": false}, "notes_on_the_results": {"notes": ["At their nearest, the two edges' k-points lie 0.19 Å⁻¹ apart.", "Both edges belong to the majority spin.", "Other k-points, in another valley or along a flat band, lie so near an edge in energy that whether the gap is direct is too close to tell.", "The valence top of the majority spin lies 2.47 eV above the other spin's, and the conduction bottom of the majority spin lies 0.28 eV below the other spin's. The two bottoms lie 0.66 eV apart in r²SCAN+U and 0.44 eV apart in r²SCAN.", "By their charge within the atoms' spheres, at the nearest k-points that were calculated, the states at the top are 53% Mo d and 22% O p, and those at the bottom 62% Mo d and 14% O p. Those at the other spin's bottom are 41% Mo d and 16% Zr d. In these runs r²SCAN's own gap is 0.54 eV. The electrons' permittivity ε∞, in the RPA on r²SCAN's orbitals, is 7.5 on the finest mesh, and 6.4 on the one before. The quasiparticles' weights Z are 0.70 at the top and 0.70 at the bottom.", "Convergence: meshes of 6 and 16 k-points, with the screening and the empty bands cut off at 100 eV, put the two edge states 1.14 eV apart. Extrapolating the mesh changes that by −0.01 eV, and extrapolating the basis by +0.04 eV. These steps are numerical, and only their sum is G₀W₀'s gap. The basis's effect was found on a coarse mesh, with cutoffs of up to 400 eV, and carried to these states by a fit on their orbitals. The gap's numerical error is about ±0.07 eV, mostly from the basis. The error of the conduction bottoms' distance is about ±0.07 eV.", "With spin–orbit coupling and the spins along c, the gap is 1.17 eV and the two spins' conduction bottoms lie 0.28 eV apart. The shifts are those of like states in self-consistent r²SCAN+U, at the edges' k-points and others near them in energy. That run has a U of 4 eV, starts from the collinear filling of the d orbitals, and tries no other.", "The remaining notes are on the crystal's structure and ground state.", "The magnetic order is undecided, since the lowest states are too close to rank with confidence.", "The gap depends on the order: in r²SCAN+U and on the same k-points, another state, with opposed spins and no net moment, has a gap that is 0.15 eV wider.", "A U works against bonds between atoms of Mo or W, and favours moments in their place. In this crystal, atoms of Mo or W have moments, and their polyhedra share edges or faces. Not all such neighbours really bond. But if these do, their moments, their couplings and the gap may be false, and a form with shorter bonds may be more stable. An oxide may also seem much more stable than it is: of 36 with such moments, the U lowered the energy above the hull in 28, and by over 100 meV per atom in 11."]}, "run_times": {"this_property": ["Our DFT code, r²SCAN+U single point with band energies (9 atoms, 384 k-points, bands at 6 k-points, spin-polarised): 14 s on 16 vCPUs (AMD EPYC)."]}}